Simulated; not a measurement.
{"formula": "La8CuAu2", "space_group": "C2/m", "property": "Mössbauer parameters", "of": {"nucleus": "197Au"}, "method": {"name": "r²SCAN", "program": "dft", "known_error": "Those of linear gold(I) were 11 to 38% too small, and those of square-planar gold(III) up to 1.9 mm/s off, most of all where the measured one is near zero."}, "notes": ["Spin–orbit coupling is left out, which can move the gradients at and beside Au. In our tests it moved some heavy elements' by next to nothing, and Bi's in Bi₂Se₃ by over half.", "The line was fitted to shifts from −1.47 to +2.45 mm/s, so one outside that range may be further off."], "structure": {"cell": {"a": 19.172, "b": 5.242, "c": 7.075, "beta": 108.98}, "sites": [["La", "4i", 0.0867, 0, 0.4656], ["La", "4i", 0.1691, 0, 0.0064], ["La", "4i", 0.2994, 0, 0.6595], ["La", "4i", 0.4796, 0, 0.211], ["Cu", "2a", 0, 0, 0], ["Au", "4i", 0.3289, 0, 0.2593]], "relaxed_in": "r²SCAN", "starting_structure": "a calculated one from the Alexandria database"}, "values": {"sites": {"Au": {"isomer_shift_mm_per_s": null, "quadrupole_splitting_mm_per_s": 2.3, "Vzz_1e21_V_per_m2": 21.3, "asymmetry": 0.34, "Vzz_axis": "at 14° to its shortest bond (to La)"}}}, "ground_state": {"method": "r²SCAN", "program": "dft", "energy_above_hull_meV_per_atom": null, "magnetic_order": "none"}, "notes_on_the_results": {"notes": ["The parameters are for atoms at rest. Velocities are for the γ ray of 77.3 keV. The splitting has the sign of eQVzz, for the ground level's tabulated quadrupole moment Q of +547 mb (Stone, IAEA, INDC(NDS)-0833, 2021).", "At Au the isomer shift comes out as +6.69 mm/s.", "By Löwdin's projections in the DFT code, Au's d orbitals hold 9.49 electrons, and dxy + dx²−y² − (dxz + dyz)/2 − dz² is +0.01, with z along the axis of Vzz. These counts move charge from anions to cations, so they compare only between sites with like neighbours, and to about 0.03 electron. A positive imbalance makes Vzz more positive, but uneven p orbitals, which aren't counted, often outweigh it.", "The isomer shift is against a source in Pt, from the density at the nucleus by a straight line that is fitted to the measured shifts of 12 sites. It misses those by nearly a fifth of their range, so the shift isn't given as a value.", "The remaining notes are on the crystal's structure and ground state.", "We don't give the energy above the hull, which is in doubt."]}, "run_times": {"this_property": ["r²SCAN single point with electric field gradients (11 atoms, 576 k-points): 4.5 min on 4 vCPUs (Intel Xeon).", "r²SCAN single point with electric field gradients on a coarser k-mesh as a check (11 atoms, 288 k-points): 72 s on 4 vCPUs (Intel Xeon).", "r²SCAN single point (11 atoms, 288 k-points): 27 s on 16 vCPUs (AMD EPYC).", "Together these used 30 vCPU-minutes."]}}